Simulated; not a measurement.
{"step": "SiH3N(CH3)2* → N(CH3)2* + SiH3*", "covered_by": "PF3*, 3 in the cell, or 3.1 a nm²", "face": "CsCl-type RuSi(110)", "about": "Part of a network of reactions for the thermal atomic layer deposition of RuSi on itself. The slab was cut from the crystal at rev-vdW-DF2's lattice (a = 2.931 Å), and is 6.3 Å thick, with its lowest 50% of atoms held and Ru and Si outermost. In rev-vdW-DF2 it had the lowest surface energy of 8 endings of 5 low-index faces that aren't polar, each in its smallest cell, at chemical potentials midway between those of the film's equilibria with its two neighbouring solids. In rev-vdW-DF2's tests of this slab with Cl, CO and an adatom, a finer k-mesh than the energies' moved an energy of adsorption by up to 0.03 eV (1.5%), a wider cell (where the site was the same) by 0.02 eV (1.1%), and more held layers by 0.04 eV (2.2%), where the percentages are of those energies' mean size. The film is taken to be this form of the crystal, though it may grow in another, or be amorphous.", "method": "Plane-wave PAW DFT in our DFT code. rev-vdW-DF2 made the structures and vibrations, from starts that learned potentials proposed, and r²SCAN+rVV10, optB88-vdW and RPBE are single points on those structures. optB88-vdW is close kin to rev-vdW-DF2, so their agreement shows little. RPBE has no dispersion, so it binds large fragments too weakly, to the slab and to each other. A star marks what is adsorbed. Energies are electronic, with no zero-point energy unless they say so. PET-MAD ran with D3 dispersion. The slab is Ru32Si32, with its lowest 32 atoms held, in a cell of 0.97 nm² by 25 Å, with a dipole correction. Its k-mesh is 2×2 shifted for structures and 3×3 for energies, which are extrapolated from a Gaussian smearing of 0.2 eV. Each energy had a search for lower electronic states. rev-vdW-DF2's also tested for a magnet, and the other methods have spin only where it found one. In a bond or a structure the slab's atoms are marked (s) and the layer's (l), and z is from the slab's highest atom under the layer alone. Atoms count as bonded within 1.22 times the sum of their covalent radii plus 0.1 Å, and hollows of different stacking aren't told apart. Wavenumbers are with the slab held still, so by the reduced mass the stretch of a bond to one of its atoms is too low, by up to about half where that atom is much the lighter. The layer is held still too, so the stretch of a heavy atom's bond to one of its light atoms can be several times too low. The layer's copies are spectators, and whatever the equation names is added to them. Every structure has that same count, which stay whole on the slab but are arranged anew, and its energy is taken against the layer alone, as its own search arranged it, which needn't be the lowest way. What is added can squeeze the spectators into the rest of a small cell, which can cost more than on a wide face at this coverage. Only a metal atom that is added, bare or in a complex, may bond to spectators, and not if one of its ligands is their like. Any other bond to one counts as another species, and so as another step. Whether such a layer would form, or last at a process's temperature, isn't tested here. Each reactant and product is at its lowest found, in a cell of its own with the whole layer. But SiH3N(CH3)2* was sought by landing the free molecule, so a lower form may lie behind a barrier. A path may pass through such a form, and the values still count from the given one.", "the_layer_alone_in_rev-vdW-DF2": {"copies_by_their_bonds": {"P to 1 Ru": 3}}, "search": "The learned potential PET-MAD began 18 scans and 40 guesses with the bonds half made, tried tops in 64 further arrangements of the spectators, and refined the lowest. DFT tried 2 of its lowest paths, and a lower one may exist. Moves between sites, of the spectators too, are taken to be faster than the step.", "known_errors": ["Against 15 barriers of small molecules on Ru, Rh, Ir and NiAl, derived from measurements (three are those of functionals that match molecular beams, one of them RPBE), the mean absolute error was 0.41 eV (46% of the mean size) in rev-vdW-DF2, 0.50 (55%) in r²SCAN+rVV10, 0.35 (39%) in optB88-vdW and 0.16 (18%) in RPBE. On average rev-vdW-DF2 put the 7 from the gas 0.56 eV (77%) too low, the 5 splittings on the surface 0.29 eV (31%) too low and the 3 recombinations 0.28 eV (22%) too high. In rev-vdW-DF2, 29 differences between them of over 0.2 eV (0.87 on average) were 58% off, and 86% had the right sign. So rev-vdW-DF2 missed our pass mark (0.2 eV and 25%, with differences under 50% off and 85% right in sign). RPBE met it. Trends between faces are barely tested. No measured case had a halogen, a precursor or a large ligand, or was on Mo or a silicide.", "That check is of clean faces. Among spectators only two values were checked, water's binding among O on Ru and CO's barrier to burning among O on Rh (with 0.44 of a layer, against the measured 0.5), and the mean absolute error was 0.18 eV (20% of the mean size) in rev-vdW-DF2, 0.33 (37%) in r²SCAN+rVV10, 0.18 (21%) in optB88-vdW and 0.27 (30%) in RPBE. These are too few for a pass.", "A lower arrangement may exist. A fragment that is no step's reactant has seldom had such a start.", "Of 161 random states and tops on covered faces, a search twice as long from another seed found one lower by over 0.1 eV for 29 (18%), by 1.12 eV at most, and only a higher one for 25. It found one for 1 of the 2 that had none.", "In 14 random cases with no spin in the narrower cells, VASP's r²SCAN+rVV10 gave the saddles' heights over their two ends within 0.008 eV of this program's on average (1.0% of their mean size), and 0.04 eV at worst."], "outcome": "In DFT a rough band between a minimum of the reactants and one of the products showed no saddle above both, so the top is the highest minimum on it.", "top_above_the_reactants_eV": {"covered": {"rev-vdW-DF2": 0.99, "r²SCAN+rVV10": 0.97, "optB88-vdW": 0.86, "RPBE": 1.37, "range": "0.51 eV, 49% of their mean size (0.13 eV without RPBE)"}, "clean": {"rev-vdW-DF2": 1.11, "r²SCAN+rVV10": 1.15, "optB88-vdW": 1.02, "RPBE": 1.11}}, "top_above_the_free_molecule_eV": {"covered": {"rev-vdW-DF2": -0.56, "r²SCAN+rVV10": -0.75, "optB88-vdW": -0.62, "RPBE": 1.21, "range": "1.96 eV, 250% of their mean size (0.19 eV without RPBE)", "signs": "differ, but only by RPBE's"}, "clean": {"rev-vdW-DF2": -1.0, "r²SCAN+rVV10": -1.18, "optB88-vdW": -0.92, "RPBE": 0.23}}, "rise_of_the_top_from_the_clean_face_eV": {"rev-vdW-DF2": 0.44, "r²SCAN+rVV10": 0.42, "optB88-vdW": 0.3, "RPBE": 0.98, "range": "0.68 eV, 127% of their mean size (0.14 eV without RPBE)", "signs": "agree"}, "entrance": "PET-MAD pressed the molecule through the layer onto the slab and lifted it off in several ways, and DFT relaxed only the highest point of the lowest one or two, with the height of its centre held and springs that keep its bonds from stretching far, which can raise it. A point whose layer then moved by over 0.8 Å is passed over, so the easiest way in may be lower. It lay 2.3 Å from the slab, and at -0.48 eV against the free molecule in rev-vdW-DF2. So no clear barrier over the gas was seen, but the potential may hide one further in.", "rates": {"about": "By transition-state theory, at kT/h over the highest in free energy of the top and the two sides, with no tunnelling, diffusion or count of equivalent paths. Where two fragments meet, a constant is per site, and is to be multiplied by both coverages. The adsorbate's atoms vibrate harmonically on a rigid slab, with imaginary modes and those under 50 cm⁻¹ raised to that, which understates the entropy of what is loosely bound. They leave out the layer's own vibrations and the entropy of its arrangements. The products apart have no energy here, so no rise to them is counted.", "°C": [200, 300, 400], "forward": {"rev-vdW-DF2_zero_point_change_to_the_top_eV": -0.01, "rev-vdW-DF2_prefactor_over_the_top_at_300_°C_per_s": "2.4e+12", "log10_rate_constant_per_s": {"rev-vdW-DF2": [1.9, 3.8, 5.1], "r²SCAN+rVV10": [2.1, 4.0, 5.3], "optB88-vdW": [3.3, 5.0, 6.1], "RPBE": [-2.2, 0.4, 2.3], "range": [5.5, 4.6, 3.8], "range_without_RPBE": [1.4, 1.2, 1.0]}}, "from_the_gas": {"about": "Of an ideal gas that is trapped at every collision, and then either leaves or takes this step, on 15 sites a nm². It assumes a free way to where the path begins, which may be a ready hole in the layer, so the real chance may be orders of magnitude lower.", "collisions_per_site_and_s_at_10_Pa": [9300.0, 8500.0, 7800.0], "log10_chance_per_collision_if_the_way_in_is_free": {"rev-vdW-DF2": [-0.5, -1.3, -1.8], "r²SCAN+rVV10": [0.0, -0.1, -0.5], "optB88-vdW": [-0.2, -0.8, -1.4], "RPBE": [-19.2, -16.8, -15.0], "range": [19.2, 16.7, 14.5], "range_without_RPBE": [0.5, 1.2, 1.3]}}}, "in_rev-vdW-DF2": {"apart": {"SiH3N(CH3)2*": "Si to 2 Ru; H to 1 Ru (×2)", "SiH3*": "Si to 2 Ru; H to 1 Ru"}, "along_the_path": {"before": {"eV_against_the_top_on_the_structures_mesh": -0.91, "parting_N5–Si10_Å": 1.85, "bonded": "N to 1 Si; Si to 2 Ru and 2 Si; H to 1 Ru (×2)"}, "top": {"eV_against_the_top_on_the_structures_mesh": 0.0, "parting_N5–Si10_Å": 3.29, "bonded": "N to 1 Si; Si to 2 Ru and 1 Si; H to 1 Ru (×2)"}, "after": {"eV_against_the_top_on_the_structures_mesh": 0.0, "parting_N5–Si10_Å": 3.29, "bonded": "N to 1 Si; Si to 2 Ru and 1 Si; H to 1 Ru (×2)"}}, "at_the_top": {"bonds_to_the_slab_Å": {"N5–Si(s)": [1.76], "Si10–Si(s)": [2.26], "Si10–Ru(s)": [2.38, 2.42], "H11–Ru(s)": [1.69], "H13–Ru(s)": [1.71]}, "own_bonds_Å": {"C1–N5": 1.46, "N5–C6": 1.46, "Si10–H11": 1.82, "Si10–H12": 1.48, "Si10–H13": 1.73}, "bader_charge_e": -0.52, "bader_charges_e": {"C1": 0.35, "N5": -1.43, "C6": 0.33, "Si10": 1.47}, "work_function_eV": {"the_layer_alone": 5.3, "with_it": 4.71}, "wavenumbers_cm-1": "96 143 175 209 222 245 278 279 300 315 370 466 480 530 558 602 794 948 1040 1043 1077 1117 1151 1238 1386 1407 1422 1430 1443 1466 1677 1720 2197 2872 2891 2931 2937 2965 3054", "to_the_nearest_spectators_Å": ["H13–P(l) 3.08", "N5–P(l) 3.10", "Si10–P(l) 3.83"], "structure_Å": "C1 0.00 0.00 3.61; H2 1.00 0.06 4.08; H3 -0.74 0.17 4.41; H4 -0.15 -1.01 3.23; N5 -0.16 1.00 2.57; C6 0.01 2.34 3.10; H7 1.08 2.56 3.30; H8 -0.54 2.47 4.04; H9 -0.37 3.09 2.39; Si10 2.40 -0.76 1.51; H11 2.60 1.05 1.55; H12 2.74 -0.90 2.94; H13 0.97 -1.73 1.61; Si(s) -0.27 0.81 0.82; Si(s) 3.61 -1.73 -0.14; Ru(s) 2.44 0.97 -0.13; Ru(s) 0.64 -1.37 -0.03; P(l) -0.93 -4.08 2.19; P(l) -3.24 0.82 2.19; P(l) 4.55 -3.86 2.16"}}, "doubts": ["Some of these results are doubtful; see the notes after them."], "notes_on_the_results": {"doubts": ["On PET-MAD 52 of 112 starts of SiH3N(CH3)2* on the clean face broke up, so it may split as it lands. Its state is only the lowest that stayed whole.", "The top, with the layer, moves an atom of the slab by about 1.04 Å, so it doesn't simply lie on the face as that was cut.", "Another path has a saddle in rev-vdW-DF2, at +0.89 eV from this top."]}, "run_times": ["a search for a fragment's layers with the learned potential PET-MAD (96 atoms): 1,677 s on 16 vCPUs (AMD EPYC).", "anneals by molecular dynamics, and relaxations with a learned potential, and not DFT (76 atoms): 158 s on one shared H100.", "relaxations with a learned potential, and not DFT (76 atoms): 2 s on one shared H100.", "rev-vdW-DF2 relaxation of a slab in our DFT code, 5 runs (76 atoms): 56 to 129 s each on 16 vCPUs (AMD EPYC, Intel Xeon).", "rev-vdW-DF2 single point on a slab in our DFT code, with a search for lower electronic states, 4 runs (76 to 89 atoms): 26 to 271 s each on 16 vCPUs (AMD EPYC, Intel Xeon).", "a search for a fragment's poses with the learned potential PET-MAD (77 atoms): 728 s on 16 vCPUs (AMD EPYC).", "a search for a step's saddles with the learned potential PET-MAD, 2 runs (77 to 89 atoms): 797 to 819 s each on 16 vCPUs (AMD EPYC).", "a search for a fragment's poses among spectators with the learned potential PET-MAD (89 atoms): 1,158 s on 16 vCPUs (Intel Xeon).", "rev-vdW-DF2 search for a saddle and its ends in our DFT code, with the learned potential PET-MAD choosing the steps (89 atoms): 1,098 s on 16 vCPUs (AMD EPYC).", "r²SCAN+rVV10 single point on a slab in our DFT code, with a search for lower electronic states, 2 runs (76 to 89 atoms): 101 to 335 s each on 16 vCPUs (AMD EPYC, Intel Xeon).", "optB88-vdW single point on a slab in our DFT code, with a search for lower electronic states, 2 runs (76 to 89 atoms): 50 to 74 s each on 16 vCPUs (AMD EPYC, Intel Xeon).", "RPBE single point on a slab in our DFT code, with a search for lower electronic states, 2 runs (76 to 89 atoms): 30 to 37 s each on 16 vCPUs (AMD EPYC, Intel Xeon).", "rev-vdW-DF2 force constants of an adsorbate by finite differences in our DFT code, 3 runs (89 atoms): 275 to 390 s each on 16 vCPUs (AMD EPYC)."]}